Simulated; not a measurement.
{"formula": "Zr5SnSb2", "space_group": "I4/mcm", "property": "Mössbauer parameters", "of": {"nucleus": "121Sb"}, "method": {"name": "r²SCAN", "program": "dft", "known_error": "In our tests its isomer shifts missed 16 measured ones by 0.5 mm/s on average, and its quadrupole couplings missed 83 measured ones of various elements, three of them Sb's, by 10% in the median."}, "notes": ["The parameters are for atoms at rest. Velocities are for the γ ray of 37.13 keV. The coupling is eQVzz, for the ground level's tabulated quadrupole moment Q of −543 mb (Stone, IAEA, INDC(NDS)-0833, 2021).", "The isomer shift is against InSb, from the density at the nucleus by a straight line that is fitted to the measured shifts of 16 sites. In our tests that line put InSb itself at +0.47 mm/s, and not at zero. How well it ranks similar crystals hasn't been tested.", "Spin–orbit coupling is left out, which can move the gradients at and beside Sn and Sb. In our tests it moved some heavy elements' by next to nothing, and Bi's in Bi₂Se₃ by over half."], "structure": {"cell": {"a": 11.213, "c": 5.675}, "sites": [["Zr", "4b", 0, 0.5, 0.25], ["Zr", "16k", 0.0771, 0.2216, 0], ["Sn", "4a", 0, 0, 0.25], ["Sb", "8h", 0.1634, 0.6634, 0]], "relaxed_in": "r²SCAN", "starting_structure": "a guess, made by putting other elements into another crystal's structure, and relaxing or resizing it with learned potentials"}, "values": {"sites": {"Sb": {"isomer_shift_mm_per_s": 2.23, "quadrupole_coupling_mm_per_s": -5.78, "Vzz_1e21_V_per_m2": 13.2, "asymmetry": 0.68, "Vzz_axis": "along c"}}}, "ground_state": {"method": "r²SCAN", "program": "dft", "energy_above_hull_meV_per_atom": 17, "magnetic_order": "none"}, "notes_on_the_results": {"notes": ["By Löwdin's projections, Sb's valence shell holds 1.47 s and 3.72 p electrons, of which the p orbital along the axis of Vzz holds 1.20 electrons, and the two across it 1.26 each on average. These counts move charge from anions to cations, so they compare only between sites with like neighbours, and to about 0.03 electron. In our tests an imbalance of under 0.2 electron followed the gradient poorly. In a few test crystals an s electron was worth about −19 mm/s of shift, and a p electron +1."]}, "run_times": {"this_property": ["r²SCAN single point with electric field gradients, 2 runs (16 atoms): 15 s (648 k-points) and 19 s (320 k-points) on 16 vCPUs.", "r²SCAN single point (16 atoms, 320 k-points): 14 s on 16 vCPUs (AMD EPYC).", "Together these used 13 vCPU-minutes."]}}